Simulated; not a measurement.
{"formula": "Ca3Fe2Si3O12", "space_group": "Ia-3d", "property": "relaxed structure and ground state", "method": {"name": "revPBE+D3", "program": "dft", "in_general": "The crystal is relaxed with density functional theory in a plane-wave PAW code, using revPBE+D3, with spin. That is revPBE, a GGA functional, with the D3(BJ) correction for dispersion forces. DFT starts from a learned potential's guess (PET-MAD or PET-OMat) where that lies near the starting structure, and from the starting structure too where the guess goes far. A few collinear magnetic orders are tried wherever a moment survives, and the relaxation keeps the starting symmetry unless such an order lowers it. All this is at 0 K, for perfectly ordered crystals, without zero-point energy, spin–orbit coupling or a Hubbard U."}, "values": {"volume_Å3_per_atom": 11.1, "density_g_per_cm3": 3.8, "formation_energy_eV_per_atom": -2.562, "band_gap_eV": 1.05, "least_direct_gap_eV": 1.07, "magnetic_order": "antiferromagnetic", "net_spin_moment_μB_per_formula_unit": 0.0, "largest_atomic_spin_moment_μB": 3.85}, "structure": {"cell": {"a": 12.11}, "sites": [["Ca", "24c", 0.125, 0, 0.25], ["Fe", "16a", 0, 0, 0], ["Si", "24d", 0.375, 0, 0.25], ["O", "96h", 0.0393, 0.0501, 0.6558]], "relaxed_in": "revPBE+D3", "starting_structure": "a measured one from the Crystallography Open Database", "before_relaxation": {"space_group": "Ia-3d", "cell": {"a": 12.064}, "sites": [["Ca", "24c", 0.125, 0, 0.25], ["Fe", "16a", 0, 0, 0], ["Si", "24d", 0.375, 0, 0.25], ["O", "96h", 0.0393, 0.0486, 0.6554]]}}, "measured": ["Measured at an unlisted temperature: a = 12.064 Å (Pilati et al., Acta Crystallographica B, 1996; COD 2101484). The relaxed volume is 1.1% larger. In the measured cell, the relaxed fractional coordinates put every atom within 0.02 Å of its measured place."], "notes_on_the_results": {"notes": ["Relaxed Ca₃Fe₂Si₃O₁₂: space group Ia-3d, 80 atoms in the primitive cell, 11.10 Å³ per atom, 3.80 g/cm³", "Neighbours: Ca has 8 O (4 at 2.37 and 4 at 2.49 Å). Fe has 6 O at 2.04 Å [FeO₆ octahedron]. Si has 4 O at 1.66 Å [SiO₄ tetrahedron, angles 102 to 113°]. O has 1 Si at 1.66 Å, 1 Fe at 2.04 Å (Si–O–Fe 132°) and 2 Ca at 2.37 and 2.49 Å. The shortest Ca–Si distance is 3.03 Å, Ca–Fe 3.38 Å, Fe–Si 3.38 Å, Ca–Ca 3.71 Å and Si–Si 3.71 Å.", "Formation energy: −2.562 eV per atom, from fcc Ca (space group Fm-3m), ferromagnetic bcc Fe (space group Im-3m), Si (space group Fd-3m) and O₂ molecules.", "Magnetism: antiferromagnetic, with no net moment. Spins are opposed in half of the Fe–Fe pairs at 5.24 Å and in all at 6.05 Å. The spins form (111) layers 1.7 Å apart, two up and two down. The moments within atomic spheres, whose radii are about 0.4 of each atom's shortest bond and so grow with it, are Fe ±3.85, O ±0.09 μB.", "This is the lowest state found from 16 collinear starts. On the structure relaxed from parallel spins, rougher runs with fewer k-points give the states these energies in meV per Fe, by the share of Fe–Fe pairs that are opposed: this order (half at 5.24 Å and all at 6.05 Å), −25; half at 5.24 Å and 2/3 at 6.05 Å, −20; 5/8 at 5.24 Å and half at 6.05 Å, −20; all at 5.24 Å and none at 6.05 Å, −19.4; parallel, 0. With the full k-points, and relaxed only where that promised a gain, this state lies 25 meV per Fe below parallel spins. This order promised next to none, so its structure is the one to which the parallel start relaxed. The list leaves out further states, from −18.9 up.", "Band gap (revPBE+D3): 1.05 eV, indirect. The least direct gap is 1.07 eV. That is in the zone of the magnetic cell, which is twice as large as the crystal's primitive cell and folds its bands."]}, "run_times": {"this_calculation": ["The learned potential PET-OMat, first guess at the structure, which DFT may not use (80 atoms): 8 s on 4 vCPUs (Intel Xeon).", "revPBE+D3 single point, 21 runs (spin-polarised): from 14 s (80 atoms, 3×3×3 k-mesh) to 2.6 min (160 atoms, 32 k-points) on 16 vCPUs, summing to 14 min.", "revPBE+D3 single point (80 atoms, 3×3×3 k-mesh, light settings): 19 s on 4 vCPUs (AMD EPYC).", "revPBE+D3 relaxation (80 atoms, 3×3×3 k-mesh, spin-polarised, 6 steps): 20 s on 16 vCPUs (AMD EPYC).", "revPBE+D3 single point with band energies, 2 runs (160 atoms, 32 k-points, spin-polarised): 2.5 min (bands at 4 k-points) and 3.5 min (bands at 6 k-points) on 16 vCPUs (AMD EPYC).", "s-dftd3, D3 dispersion energies at several volumes (80 atoms): 1 s on 4 vCPUs (AMD EPYC).", "Together these used 5.5 vCPU-hours."]}}